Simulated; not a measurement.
{"formula": "Al2O3", "space_group": "P2_1/c", "property": "orbital make-up of the electronic states", "method": {"name": "r²SCAN, with Löwdin's projections of the states", "program": "our DFT code", "known_error": "In our tests on 61 crystals, our DFT code and VASP agreed within 0.05 eV on a centre and 1 point on a share nine times in ten, but another choice of orbitals often changes a share by 10 to 60% of itself, and typically moves a centre by 0.1 eV, or by 0.3 for an early metal's d and 0.7 for a metal's p."}, "notes": ["Our DFT code projects the states on free atoms' orbitals, made orthogonal by Löwdin's method, and our own script averages over energy, so counts and shares are approximate.", "A shell's centre is the mean energy of the middle 80% of its filled states, over all its element's atoms, and its marks are the means around their 10% and 90% points. Its count includes its share of the bonds, so a formally empty shell has one too.", "What a shell has below the lowest energy that is counted, as in the 2s bands of N, O and F, is left out, so its count can be short.", "Energies are from the valence-band top, and states are counted down to −12 eV. A shell may have gaps between its marks, so its centre is a mean and needn't be a level. Weight in a distant band can pull a mark far out, and the centre too.", "The shares of the highest filled and the lowest empty state are means over any states that are degenerate with them. Those within 0.3 eV can differ, since a flatter band nearby can outweigh that state.", "The remaining notes are on the crystal's structure and ground state.", "The gap in r²SCAN is typically 20 to 30% too narrow, by our tests."], "caution": "Some of these results are doubtful; see the notes after them.", "structure": {"cell": {"a": 5.343, "b": 8.266, "c": 5.421, "beta": 118.4}, "sites": [["Al", "4e", 0.0345, 0.156, 0.2396], ["Al", "4e", 0.4482, 0.0429, 0.7323], ["O", "4e", 0.1796, 0.2048, 0.5999], ["O", "4e", 0.25, 0.5196, 0.8281], ["O", "4e", 0.3256, 0.6094, 0.3939]], "relaxed_in": "r²SCAN", "starting_structure": "a calculated one from the Alexandria database"}, "values": {"filled_shells": {"Al 3p": {"electrons_per_atom": 0.7, "centre_eV": -3.4, "lower_mark_eV": -5.1, "upper_mark_eV": -1.5}, "O 2p": {"electrons_per_atom": 5.2, "centre_eV": -2.41, "lower_mark_eV": -5.1, "upper_mark_eV": -0.5}}, "shares_within_0.3_eV_of_the_valence_band_top_percent": {"O 2p": 97, "Al 3p": 2, "the rest": 2}, "shares_within_0.3_eV_of_the_conduction_band_bottom_percent": {"Al 3p": 8, "O 2p": 3, "the rest": 89}, "shares_of_the_highest_filled_state_percent": {"O 2p": 98, "the rest": 1}, "shares_of_the_lowest_empty_state_percent": {"Al 3p": 3, "the rest": 97}}, "ground_state": {"method": "r²SCAN", "program": "our DFT code", "energy_above_hull_meV_per_atom": 109, "magnetic_order": "none"}, "notes_on_the_results": {"notes": ["The rest of the states lies in shells that aren't named, such as most elements' outer s, or in no orbital, as between the atoms. At the conduction-band bottom it is so large that the named shells are a poor description.", "The remaining notes are on the crystal's structure and ground state.", "The crystal lies 109 meV per atom above another structure of this formula, a measured one (COD 2300448) in space group R-3c."]}, "run_times": {"this_property": ["Our DFT code, r²SCAN single point with density of states (20 atoms, 108 k-points, 1,008-point k-mesh for the density of states): 55 s on 16 vCPUs (Intel Xeon)."]}}